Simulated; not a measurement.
{"formula": "Ni2Zn3", "space_group": "P4/mmm", "property": "electric field gradients and quadrupole couplings", "method": {"name": "r²SCAN", "program": "our DFT code", "known_error": "In our tests on 74 crystals, 83 quadrupole couplings of various elements lay typically 10% from the measured ones, and within 25% four times in five, though small ones can be far off."}, "notes": ["The gradients are for atoms at rest. Vzz is the tensor's principal value of largest size. A coupling is the size of eQVzz/h, for the isotope's tabulated quadrupole moment Q (Stone, IAEA, INDC(NDS)-0833, 2021). A site's number counts its element's sites in the structure's order."], "caution": "Some of these results are doubtful; see the notes after them.", "structure": {"cell": {"a": 2.875, "c": 14.571}, "sites": [["Ni", "2g", 0, 0, 0.2116], ["Ni", "2g", 0, 0, 0.4042], ["Zn", "1a", 0, 0, 0], ["Zn", "1d", 0.5, 0.5, 0.5], ["Zn", "2h", 0.5, 0.5, 0.1151], ["Zn", "2h", 0.5, 0.5, 0.3075]], "relaxed_in": "r²SCAN", "starting_structure": "a calculated one from the Alexandria database"}, "values": {"sites": {"Ni1": {"Vzz_1e21_V_per_m2": 0.65, "asymmetry": 0.0, "isotope": "61Ni", "quadrupole_coupling_size_MHz": 2.56, "highest_NQR_line_MHz": 1.28}, "Ni2": {"Vzz_1e21_V_per_m2": -0.29, "asymmetry": 0.0, "isotope": "61Ni", "quadrupole_coupling_size_MHz": 1.12, "highest_NQR_line_MHz": 0.559}, "Zn1": {"Vzz_1e21_V_per_m2": 0.27, "asymmetry": 0.0, "Vzz_axis": "along c", "isotope": "67Zn", "quadrupole_coupling_size_MHz": 0.809, "highest_NQR_line_MHz": 0.243}, "Zn2": {"Vzz_1e21_V_per_m2": 0.25, "asymmetry": 0.0, "Vzz_axis": "along c", "isotope": "67Zn", "quadrupole_coupling_size_MHz": 0.743, "highest_NQR_line_MHz": 0.223}, "Zn3": {"Vzz_1e21_V_per_m2": 0.69, "asymmetry": 0.0, "Vzz_axis": "along c", "isotope": "67Zn", "quadrupole_coupling_size_MHz": 2.05, "highest_NQR_line_MHz": 0.615}, "Zn4": {"Vzz_1e21_V_per_m2": 0.23, "asymmetry": 0.0, "Vzz_axis": "along c", "isotope": "67Zn", "quadrupole_coupling_size_MHz": 0.665, "highest_NQR_line_MHz": 0.199}}}, "ground_state": {"method": "r²SCAN", "program": "our DFT code", "energy_above_hull_meV_per_atom": 39, "magnetic_order": "none"}, "notes_on_the_results": {"notes": ["At Zn1, a coarser mesh of k-points changes the gradient by 10%.", "At Zn2, a coarser mesh of k-points changes the gradient by 9%.", "At Zn4, a coarser mesh of k-points changes the gradient by 9%.", "The gradient at Ni1 and Ni2 is less sure than the known error says. In our repeats of gradients over 0.3 × 10²¹ V/m² that passed our other checks, our DFT code's and VASP's sizes differed by over a quarter at 17 of 48 sites of Ni and 12 of 44 of Ir, against 4% of all others.", "At Ni1 and Ni2, a coarser mesh of k-points may change the gradient by up to a quarter, or by 0.04 × 10²¹ V/m² where it is small.", "The remaining notes are on the crystal's structure and ground state.", "Started from a learned potential's guess instead, DFT relaxes the crystal into another form, with space group P4/mmm and 12.09 Å³ per atom, which is 6 meV per atom lower, and which the energy above the hull doesn't count."]}, "run_times": {"this_property": ["Our DFT code, r²SCAN single point with electric field gradients (10 atoms, 3,136 k-points): 24 s on 16 vCPUs (AMD EPYC).", "Our DFT code, r²SCAN single point with electric field gradients (10 atoms, 1,452 k-points): 2.2 min on 4 vCPUs (Intel Xeon).", "Together these used 15 vCPU-minutes."]}}